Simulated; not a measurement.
{"series": "dissociative adsorption, as the face changes (reaction: NH₃(g) → NH₂* + H*; crystal: GaAs; cover of the other sites: none)", "what_changes": "the face", "about": "These values are gathered from the members' own records, and the series may have further members that aren't given here. A pair of members is compared in the methods that have both. The methods disagree on it if two put it in opposite orders, each by more than any stated margin, and it's otherwise too close to tell if one is within that margin. Signs are counted likewise. A percentage is null where the mean size is within the margin. Agreement between methods doesn't show that they're right.", "quantities": [{"quantity": "the barrier from the lowest earlier minimum on the surface to the saddle, in eV", "methods_and_checks": ["Plane-wave PAW DFT on slabs in the DFT code, with no zero-point terms. A learned potential proposed the structures, r²SCAN+rVV10 converged them, and any other method is a single point on those. This sort of step missed our check against measurements. Against 3 measured activation energies of hydrides' and HCl's sticking on Si(001) and Ge(001), with zero-point terms added and the lowest of our mechanisms for each, r²SCAN+rVV10 was off by 0.33 eV on average (98% of their mean size), and too low in each. On the same structures the error was 0.26 eV (77%) in HSE06-D3(BJ), 0.21 eV (62%) in rev-vdW-DF2, 0.19 eV (57%) in RPBE. An apparent activation energy of sticking is only a rough measure of the saddle's energy from the gas. RPBE has no dispersion term, so can put a state that dispersion binds, as it does a large adsorbed molecule, far too high. The methods' agreement is therefore also counted without it."], "members": [{"member": "(001)-c(4×4)β, at the two atoms of one dimer (bare As and bare As)", "note": "Its own record lists a doubt. ", "r²SCAN+rVV10": 2.35, "HSE06-D3(BJ)": 2.44, "rev-vdW-DF2": 2.23, "RPBE": 2.41}, {"member": "(110), at two bonded surface atoms (bare Ga and bare As)", "r²SCAN+rVV10": 2.13, "HSE06-D3(BJ)": 2.22, "rev-vdW-DF2": 2.07, "RPBE": 2.1, "ωB97M-V": 2.32}], "agreement": {"margin": 0.03, "all methods but RPBE": {"on_each_member's_sign": {"agree": 2, "disagree": 0}, "on_each_pair's_order": {"agree": 1, "disagree": 0}}, "all methods": {"on_each_member's_sign": {"agree": 2, "disagree": 0}, "on_each_pair's_order": {"agree": 1, "disagree": 0}}, "HSE06-D3(BJ) against r²SCAN+rVV10": {"on_each_member's_sign": {"agree": 2, "disagree": 0}, "on_each_pair's_order": {"agree": 1, "disagree": 0}, "mean_difference": 0.09, "mean_absolute_difference_as_percent_of_the_mean_size": 4.0, "mean_absolute_difference_in_changes_between_members_as_percent_of_their_mean_size": 0.0}, "rev-vdW-DF2 against r²SCAN+rVV10": {"on_each_member's_sign": {"agree": 2, "disagree": 0}, "on_each_pair's_order": {"agree": 1, "disagree": 0}, "mean_difference": -0.09, "mean_absolute_difference_as_percent_of_the_mean_size": 4.0, "mean_absolute_difference_in_changes_between_members_as_percent_of_their_mean_size": 27.3}, "RPBE against r²SCAN+rVV10": {"on_each_member's_sign": {"agree": 2, "disagree": 0}, "on_each_pair's_order": {"agree": 1, "disagree": 0}, "mean_difference": 0.015, "mean_absolute_difference_as_percent_of_the_mean_size": 2.0, "mean_absolute_difference_in_changes_between_members_as_percent_of_their_mean_size": 40.9}}}, {"quantity": "the largest rise on the whole way from the reactants to the products, any desorption included, in eV", "methods_and_checks": ["Plane-wave PAW DFT on slabs in the DFT code, with no zero-point terms. A learned potential proposed the structures, r²SCAN+rVV10 converged them, and any other method is a single point on those. This sort of step missed our check against measurements. Against 3 measured activation energies of hydrides' and HCl's sticking on Si(001) and Ge(001), with zero-point terms added and the lowest of our mechanisms for each, r²SCAN+rVV10 was off by 0.33 eV on average (98% of their mean size), and too low in each. On the same structures the error was 0.26 eV (77%) in HSE06-D3(BJ), 0.21 eV (62%) in rev-vdW-DF2, 0.19 eV (57%) in RPBE. An apparent activation energy of sticking is only a rough measure of the saddle's energy from the gas. RPBE has no dispersion term, so can put a state that dispersion binds, as it does a large adsorbed molecule, far too high. The methods' agreement is therefore also counted without it."], "members": [{"member": "(001)-c(4×4)β, at the two atoms of one dimer (bare As and bare As)", "note": "Its own record lists a doubt. ", "r²SCAN+rVV10": 2.35, "HSE06-D3(BJ)": 2.44, "rev-vdW-DF2": 2.23, "RPBE": 2.41}, {"member": "(110), at two bonded surface atoms (bare Ga and bare As)", "r²SCAN+rVV10": 2.13, "HSE06-D3(BJ)": 2.22, "rev-vdW-DF2": 2.07, "RPBE": 2.1, "ωB97M-V": 2.32}], "agreement": {"margin": 0.03, "all methods but RPBE": {"on_each_member's_sign": {"agree": 2, "disagree": 0}, "on_each_pair's_order": {"agree": 1, "disagree": 0}}, "all methods": {"on_each_member's_sign": {"agree": 2, "disagree": 0}, "on_each_pair's_order": {"agree": 1, "disagree": 0}}, "HSE06-D3(BJ) against r²SCAN+rVV10": {"on_each_member's_sign": {"agree": 2, "disagree": 0}, "on_each_pair's_order": {"agree": 1, "disagree": 0}, "mean_difference": 0.09, "mean_absolute_difference_as_percent_of_the_mean_size": 4.0, "mean_absolute_difference_in_changes_between_members_as_percent_of_their_mean_size": 0.0}, "rev-vdW-DF2 against r²SCAN+rVV10": {"on_each_member's_sign": {"agree": 2, "disagree": 0}, "on_each_pair's_order": {"agree": 1, "disagree": 0}, "mean_difference": -0.09, "mean_absolute_difference_as_percent_of_the_mean_size": 4.0, "mean_absolute_difference_in_changes_between_members_as_percent_of_their_mean_size": 27.3}, "RPBE against r²SCAN+rVV10": {"on_each_member's_sign": {"agree": 2, "disagree": 0}, "on_each_pair's_order": {"agree": 1, "disagree": 0}, "mean_difference": 0.015, "mean_absolute_difference_as_percent_of_the_mean_size": 2.0, "mean_absolute_difference_in_changes_between_members_as_percent_of_their_mean_size": 40.9}}}, {"quantity": "the saddle's energy from the gas, in eV", "methods_and_checks": ["Plane-wave PAW DFT on slabs in the DFT code, with no zero-point terms. A learned potential proposed the structures, r²SCAN+rVV10 converged them, and any other method is a single point on those. This sort of step missed our check against measurements. Against 3 measured activation energies of hydrides' and HCl's sticking on Si(001) and Ge(001), with zero-point terms added and the lowest of our mechanisms for each, r²SCAN+rVV10 was off by 0.33 eV on average (98% of their mean size), and too low in each. On the same structures the error was 0.26 eV (77%) in HSE06-D3(BJ), 0.21 eV (62%) in rev-vdW-DF2, 0.19 eV (57%) in RPBE. An apparent activation energy of sticking is only a rough measure of the saddle's energy from the gas. RPBE has no dispersion term, so can put a state that dispersion binds, as it does a large adsorbed molecule, far too high. The methods' agreement is therefore also counted without it."], "members": [{"member": "(001)-c(4×4)β, at the two atoms of one dimer (bare As and bare As)", "note": "Its own record lists a doubt. ", "r²SCAN+rVV10": 2.05, "HSE06-D3(BJ)": 2.14, "rev-vdW-DF2": 1.98, "RPBE": 2.43}, {"member": "(110), at two bonded surface atoms (bare Ga and bare As)", "r²SCAN+rVV10": 0.79, "HSE06-D3(BJ)": 0.86, "rev-vdW-DF2": 0.93, "RPBE": 1.39, "ωB97M-V": 0.99}], "agreement": {"margin": 0.03, "all methods but RPBE": {"on_each_member's_sign": {"agree": 2, "disagree": 0}, "on_each_pair's_order": {"agree": 1, "disagree": 0}}, "all methods": {"on_each_member's_sign": {"agree": 2, "disagree": 0}, "on_each_pair's_order": {"agree": 1, "disagree": 0}}, "HSE06-D3(BJ) against r²SCAN+rVV10": {"on_each_member's_sign": {"agree": 2, "disagree": 0}, "on_each_pair's_order": {"agree": 1, "disagree": 0}, "mean_difference": 0.08, "mean_absolute_difference_as_percent_of_the_mean_size": 5.6, "mean_absolute_difference_in_changes_between_members_as_percent_of_their_mean_size": 1.6}, "rev-vdW-DF2 against r²SCAN+rVV10": {"on_each_member's_sign": {"agree": 2, "disagree": 0}, "on_each_pair's_order": {"agree": 1, "disagree": 0}, "mean_difference": 0.035, "mean_absolute_difference_as_percent_of_the_mean_size": 7.4, "mean_absolute_difference_in_changes_between_members_as_percent_of_their_mean_size": 16.7}, "RPBE against r²SCAN+rVV10": {"on_each_member's_sign": {"agree": 2, "disagree": 0}, "on_each_pair's_order": {"agree": 1, "disagree": 0}, "mean_difference": 0.49, "mean_absolute_difference_as_percent_of_the_mean_size": 34.5, "mean_absolute_difference_in_changes_between_members_as_percent_of_their_mean_size": 17.5}}}, {"quantity": "the adsorption energy, in eV", "methods_and_checks": ["Plane-wave PAW DFT on slabs in the DFT code, with no zero-point terms. A learned potential proposed the structures, r²SCAN+rVV10 converged them, and any other method is a single point on those. This sort of step missed our check against measurements. Against 3 measured activation energies of hydrides' and HCl's sticking on Si(001) and Ge(001), with zero-point terms added and the lowest of our mechanisms for each, r²SCAN+rVV10 was off by 0.33 eV on average (98% of their mean size), and too low in each. On the same structures the error was 0.26 eV (77%) in HSE06-D3(BJ), 0.21 eV (62%) in rev-vdW-DF2, 0.19 eV (57%) in RPBE. An apparent activation energy of sticking is only a rough measure of the saddle's energy from the gas. RPBE has no dispersion term, so can put a state that dispersion binds, as it does a large adsorbed molecule, far too high. The methods' agreement is therefore also counted without it."], "members": [{"member": "(001)-c(4×4)β, at the two atoms of one dimer (bare As and bare As)", "note": "Its own record lists a doubt. ", "r²SCAN+rVV10": -0.3, "HSE06-D3(BJ)": -0.3, "rev-vdW-DF2": -0.25, "RPBE": 0.02}, {"member": "(110), at two bonded surface atoms (bare Ga and bare As)", "r²SCAN+rVV10": -1.34, "HSE06-D3(BJ)": -1.35, "rev-vdW-DF2": -1.14, "RPBE": -0.71, "ωB97M-V": -1.33}], "agreement": {"margin": 0.03, "all methods but RPBE": {"on_each_member's_sign": {"agree": 2, "disagree": 0}, "on_each_pair's_order": {"agree": 1, "disagree": 0}}, "all methods": {"on_each_member's_sign": {"agree": 1, "disagree": 0, "too_close_to_tell": 1}, "on_each_pair's_order": {"agree": 1, "disagree": 0}}, "HSE06-D3(BJ) against r²SCAN+rVV10": {"on_each_member's_sign": {"agree": 2, "disagree": 0}, "on_each_pair's_order": {"agree": 1, "disagree": 0}, "mean_difference": -0.005, "mean_absolute_difference_as_percent_of_the_mean_size": 0.6, "mean_absolute_difference_in_changes_between_members_as_percent_of_their_mean_size": 1.0}, "rev-vdW-DF2 against r²SCAN+rVV10": {"on_each_member's_sign": {"agree": 2, "disagree": 0}, "on_each_pair's_order": {"agree": 1, "disagree": 0}, "mean_difference": 0.125, "mean_absolute_difference_as_percent_of_the_mean_size": 15.2, "mean_absolute_difference_in_changes_between_members_as_percent_of_their_mean_size": 14.4}, "RPBE against r²SCAN+rVV10": {"on_each_member's_sign": {"agree": 1, "disagree": 0, "too_close_to_tell": 1}, "on_each_pair's_order": {"agree": 1, "disagree": 0}, "mean_difference": 0.475, "mean_absolute_difference_as_percent_of_the_mean_size": 57.9, "mean_absolute_difference_in_changes_between_members_as_percent_of_their_mean_size": 29.8}}}, {"quantity": "the reaction energy, in eV", "methods_and_checks": ["Plane-wave PAW DFT on slabs in the DFT code, with no zero-point terms. A learned potential proposed the structures, r²SCAN+rVV10 converged them, and any other method is a single point on those. This sort of step missed our check against measurements. Against 3 measured activation energies of hydrides' and HCl's sticking on Si(001) and Ge(001), with zero-point terms added and the lowest of our mechanisms for each, r²SCAN+rVV10 was off by 0.33 eV on average (98% of their mean size), and too low in each. On the same structures the error was 0.26 eV (77%) in HSE06-D3(BJ), 0.21 eV (62%) in rev-vdW-DF2, 0.19 eV (57%) in RPBE. An apparent activation energy of sticking is only a rough measure of the saddle's energy from the gas. RPBE has no dispersion term, so can put a state that dispersion binds, as it does a large adsorbed molecule, far too high. The methods' agreement is therefore also counted without it."], "members": [{"member": "(001)-c(4×4)β, at the two atoms of one dimer (bare As and bare As)", "note": "Its own record lists a doubt. ", "r²SCAN+rVV10": 0.4, "HSE06-D3(BJ)": 0.4, "rev-vdW-DF2": 0.54, "RPBE": 1.03}, {"member": "(110), at two bonded surface atoms (bare Ga and bare As)", "r²SCAN+rVV10": -0.21, "HSE06-D3(BJ)": -0.19, "rev-vdW-DF2": -0.03, "RPBE": 0.36, "ωB97M-V": -0.21}], "agreement": {"margin": 0.03, "all methods but RPBE": {"on_each_member's_sign": {"agree": 1, "disagree": 0, "too_close_to_tell": 1}, "on_each_pair's_order": {"agree": 1, "disagree": 0}}, "all methods": {"on_each_member's_sign": {"agree": 1, "disagree": 1}, "on_each_pair's_order": {"agree": 1, "disagree": 0}}, "HSE06-D3(BJ) against r²SCAN+rVV10": {"on_each_member's_sign": {"agree": 2, "disagree": 0}, "on_each_pair's_order": {"agree": 1, "disagree": 0}, "mean_difference": 0.01, "mean_absolute_difference_as_percent_of_the_mean_size": 3.3, "mean_absolute_difference_in_changes_between_members_as_percent_of_their_mean_size": 3.3}, "rev-vdW-DF2 against r²SCAN+rVV10": {"on_each_member's_sign": {"agree": 1, "disagree": 0, "too_close_to_tell": 1}, "on_each_pair's_order": {"agree": 1, "disagree": 0}, "mean_difference": 0.16, "mean_absolute_difference_as_percent_of_the_mean_size": 52.5, "mean_absolute_difference_in_changes_between_members_as_percent_of_their_mean_size": 6.6}, "RPBE against r²SCAN+rVV10": {"on_each_member's_sign": {"agree": 1, "disagree": 1}, "on_each_pair's_order": {"agree": 1, "disagree": 0}, "mean_difference": 0.6, "mean_absolute_difference_as_percent_of_the_mean_size": 196.7, "mean_absolute_difference_in_changes_between_members_as_percent_of_their_mean_size": 9.8}}}]}